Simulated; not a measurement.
{"formula": "(NH4)2NaFeF6", "space_group": "Fm-3m", "property": "altermagnetism and spin splitting", "method": {"name": "r²SCAN+U (U = 2.5 eV on Fe)", "program": "dft", "known_error": "Its classing of a given order agreed with a second analysis for all 137 antiferromagnets in our tests, so it is as sure as the calculated order and structure."}, "notes": ["These values belong to the calculated collinear order, which may well not be the real one, and another order would have others.", "The remaining notes are on the crystal's structure and ground state.", "In our tests on five chlorides and bromides, the gap in r²SCAN with a U was up to 1.5 eV too narrow. We have tested no fluoride, whose gap may be several eV too narrow.", "r²SCAN+U can choose the wrong magnetic order, or give one to a crystal that really has none."], "values": {"is_altermagnet": false, "largest_spin_moment_within_a_sphere_μB": 4.07}, "structure": {"cell": {"a": 8.525}, "sites": [["Na", "4a", 0, 0, 0], ["Fe", "4b", 0.5, 0.5, 0.5], ["N", "8c", 0.25, 0.25, 0.25], ["H", "32f", 0.3191, 0.3191, 0.3191], ["F", "24e", 0.2727, 0, 0]], "relaxed_in": "r²SCAN+U (U = 2.5 eV on Fe)", "starting_structure": "a calculated one from the Materials Project"}, "ground_state": {"method": "r²SCAN+U", "program": "dft", "energy_above_hull_meV_per_atom": 5, "magnetic_order": "antiferromagnetic"}, "notes_on_the_results": {"notes": ["In the calculated order, spins are opposed in 2/3 of the Fe–Fe pairs at 6.03 Å and in none at 8.53 Å. The real crystal's pattern can be another.", "It isn't an altermagnet, since a translation takes one spin's atoms to the other's, which makes the two spins' bands the same at every k-point. None of the orders that were searched is one."]}}